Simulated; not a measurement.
{"formula": "Ca3MgMnO6", "space_group": "R-3c", "property": "relaxed structure and formation energy", "method": {"name": "r²SCAN+U (U = 1.7 eV on Mn)", "program": "dft", "known_error": "On oxides and halides with a U in our tests, it missed measured formation enthalpies by 0.03 eV per atom and volumes by 1% on average. Its competing phases and elements may have used one too. Put on one zero, their energies agreed within 0.13 meV per atom in nine of ten, but about one magnetic run in fifty ended in another state."}, "notes": ["A learned potential took the relaxation's first steps, and DFT finished it. No distortion of lower symmetry was looked for, except any that an order of spins or orbitals brings, so the crystal may be unstable against one.", "The hull is built from a list of measured and predicted phases of these elements, in the same method. Most of those were relaxed by a learned potential and then loosely by DFT, which in a few left the potential's cell as it was.", "The energies of the metals with a U, and of O₂, F₂ and Cl₂, each have a shift that is fitted to measured formation enthalpies.", "The formation energy is relative to fcc Ca, hcp Mg, Mn's fitted energy and O₂'s fitted energy.", "Our list of phases has no other structure of this formula, so none was compared.", "In our tests on oxides, the gap in r²SCAN with a U missed measured ones by 0.5 eV on average, and was about as often too wide as too narrow.", "r²SCAN+U can choose the wrong magnetic order, or give one to a crystal that really has none."], "values": {"formation_energy_eV_per_atom": -2.932, "energy_above_hull_meV_per_atom": 0, "band_gap_eV": 3.2, "gap_is_direct": false, "least_direct_gap_eV": 3.37, "density_g_per_cm3": 3.88, "volume_Å3_per_atom": 11.5, "magnetic_order": "antiferromagnetic", "kind_of_order_is_decided_in_this_method": true, "net_moment_μB_per_formula_unit": 0.0, "dimensions_of_bonding": 3, "is_polar": false, "nearest_neighbours_Å": {"Mn–O": 1.91, "Mg–O": 2.12, "Ca–O": 2.34}, "neighbours": {"Ca": "8 O (2 at 2.34, 4 at 2.47 and 2 at 2.62 Å)", "Mg": "6 O at 2.12 Å [distorted MgO₆ trigonal prism]", "Mn": "6 O at 1.91 Å [MnO₆ octahedron]", "O": "1 Mn at 1.91 Å, 1 Mg at 2.12 Å and 4 Ca (1 at 2.34, 2 at 2.47 and 1 at 2.62 Å)"}, "shortest_distances_of_other_pairs_Å": {"Mg–Mn": 2.63, "Ca–Mn": 3.05, "Ca–Mg": 3.32, "Ca–Ca": 3.4}, "lowest_mixture_of_other_formulas": [{"formula": "Ca2MnO4", "space_group": "I4_1/acd", "share_of_atoms": 0.636, "formation_energy_eV_per_atom": -2.784, "structure_is_from": "the Materials Project"}, {"formula": "CaO", "space_group": "Fm-3m", "share_of_atoms": 0.182, "formation_energy_eV_per_atom": -3.293, "structure_is_from": "the Materials Project"}, {"formula": "MgO", "space_group": "Fm-3m", "share_of_atoms": 0.182, "formation_energy_eV_per_atom": -3.047, "structure_is_from": "the Materials Project"}], "energy_above_that_mixture_meV_per_atom": -8}, "structure": {"cell": {"a": 9.13, "c": 10.518}, "sites": [["Ca", "18e", 0.3632, 0, 0.25], ["Mg", "6a", 0, 0, 0.25], ["Mn", "6b", 0, 0, 0], ["O", "36f", 0.025, 0.1774, 0.3905]], "relaxed_in": "r²SCAN+U (U = 1.7 eV on Mn)", "before_relaxation": {"source": "a guess, made by putting other elements into another crystal's structure, and relaxing or resizing it with learned potentials", "space_group": "R-3c", "cell": {"a": 9.137, "c": 10.52}, "sites": [["Ca", "18e", 0.3639, 0, 0.25], ["Mg", "6a", 0, 0, 0.25], ["Mn", "6b", 0, 0, 0], ["O", "36f", 0.0247, 0.1772, 0.3904]]}}, "notes_on_the_results": {"notes": ["Through its 8 O, Ca shares faces with 4 Ca and 2 Mn, edges with 4 Ca and 3 Mg, and corners with 4 Ca, 2 Mg and 2 Mn. Through its 6 O, Mg shares faces with 2 Mn, edges with 9 Ca, and corners with 6 Ca. Through its 6 O, Mn shares faces with 6 Ca and 2 Mg, and corners with 6 Ca.", "The relaxed crystal is itself among the listed phases, one built by analogy with a form of Ca₃ZnMnO₆.", "Occupations of the d shells' natural orbitals, out of 1 for each spin, with U = 1.7 eV on Mn: Mn, majority 0.99 × 3, 0.49 × 2 and minority 0.34 × 2, 0.14 × 3.", "The band gap is indirect, from the zone-boundary point k = (0, 1, 0.5) to Γ. The least direct gap lies at Γ. Here k is in the reciprocal axes of the conventional cell."]}, "run_times": {"relaxation_and_ground_state": ["The learned potential PET-OMat, first guess at the structure, which DFT may not use (22 atoms): 10 s on 4 vCPUs (AMD EPYC).", "r²SCAN+U single point, 4 runs (22 atoms, spin-polarised): from 18 s (54 k-points, light settings) to 22 s (54 k-points) on 4 vCPUs (AMD EPYC), summing to 79 s.", "r²SCAN+U single point, 6 runs (spin-polarised): from 9 s (22 atoms, 175 k-points) to 29 s (44 atoms, 32 k-points, light settings) on 16 vCPUs (AMD EPYC), summing to 1.8 min.", "r²SCAN+U relaxation (22 atoms, 54 k-points, spin-polarised, 5 steps): 37 s on 16 vCPUs (Intel Xeon).", "r²SCAN+U single point (22 atoms, 54 k-points, light settings): 13 s on 4 vCPUs (AMD EPYC).", "r²SCAN+U single point with band energies, 2 runs (22 atoms, 175 k-points, spin-polarised): 15 s (bands at 16 k-points) and 21 s (bands at 47 k-points) on 16 vCPUs (AMD EPYC).", "Together these used 56 vCPU-minutes."]}}